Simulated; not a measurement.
{"formula": "FeCr2SeS3", "space_group": "Cm", "property": "magnetic ordering temperature, exchange couplings and magnons", "method": {"name": "r²SCAN linear response, with a classical Monte Carlo", "program": "The DFT code and UppASD 6.0.2", "known_error": "On insulators it came within a fifth of the measured ordering temperature for 10 of 16 in our first test, but within a quarter for only 3 of 11 in a second, where it gave 0.5 to 5 times the measured one."}, "notes": ["These values belong to the calculated collinear order, which may well not be the real one, and another order would have others.", "The spins are turned slightly, with all the electrons free to relax, and the energy is mapped on E = −Σ J e·e over pairs of unit vectors, so a positive J favours parallel spins.", "The response is on a k-mesh of 240 points, with 82 empty bands and a smearing of 0.05 eV.", "The Curie–Weiss temperature is much rougher than an ordering temperature, and can have the wrong sign where couplings compete.", "An element's sites are numbered as they come in the structure.", "The remaining notes are on the crystal's structure and ground state.", "r²SCAN's large moments can open a gap in a chalcogenide or pnictide of Fe, Co or Ni that is really a metal, as FeSe is, though a real gap may also be over twice as wide.", "r²SCAN can choose the wrong magnetic order, or give one to a crystal that really has none."], "caution": "The crystal's structure or ground state is in some doubt; see the notes after the results.", "values": {"curie_temperature_K": null}, "structure": {"cell": {"a": 13.219, "b": 3.511, "c": 6.106, "beta": 119.39}, "sites": [["Fe", "2a", 0, 0, 0], ["Cr", "2a", 0.2519, 0, 0.2832], ["Cr", "2a", 0.7305, 0, 0.7312], ["Se", "2a", 0.365, 0, 0.0497], ["S", "2a", 0.1245, 0, 0.4559], ["S", "2a", 0.6291, 0, 0.9757], ["S", "2a", 0.8585, 0, 0.5576]], "relaxed_in": "r²SCAN", "starting_structure": "a calculated one from the Alexandria database"}, "ground_state": {"method": "r²SCAN", "program": "dft", "energy_above_hull_meV_per_atom": 33, "magnetic_order": "ferrimagnetic", "kind_of_order_is_decided_in_this_method": false}, "notes_on_the_results": {"notes": ["Since this calculation closes the gap, none of the figures below is given as a value.", "In this calculation it is a metal, although the ground state has a gap, so what follows are a metal's couplings and may be far from the insulator's. Its spins are Fe 3.86, Cr1 2.93 and Cr2 2.93 μB, with what they induce around them. The moments on Se (0.14 μB), S1 (0.12 μB), S2 (0.14 μB) and S3 (0.13 μB) count as induced, and not as spins.", "The chief couplings in meV, each with the first atom's number of such neighbours and how their spins lie: Fe–Cr1 −44.3 (1 at 2.90 Å, opposed), −11.7 (2 at 4.35 Å, opposed); Fe–Cr2 −26.1 (1 at 3.11 Å, opposed), −11.5 (2 at 4.35 Å, opposed), −11.7 (2 at 4.47 Å, opposed); Cr1–Cr2 +2.3 (2 at 3.38 Å, parallel); Fe–Fe +18.9 (2 at 3.51 Å, parallel); Cr1–Cr1 +5.4 (2 at 3.51 Å, parallel); Cr2–Cr2 +3.4 (2 at 3.51 Å, parallel). They are chosen by strength, number and nearness, and the strongest left out is Fe–Cr1 −5.8 (2 at 4.73 Å, opposed).", "All of one atom's couplings add up to: Fe +194, Cr1 +108, Cr2 +95.2 meV. In such a sum each counts as positive where it favours this order. The model fades them out between 7 and 14 Å, and each sum is of the faded ones, though the chief couplings are given whole. In the model, parallel spins lie 107 meV per spin above this order, with the structure held.", "In the model this order is stable against every small turn, so no spiral, canting or other order lies lower.", "In a classical Monte Carlo (UppASD) it orders at 395 K, against 547 K in mean field. The Curie–Weiss temperature is −330 K. In a ferrimagnet the Curie–Weiss temperature describes only the susceptibility far above the transition, and says little about the transition itself.", "Magnons, by UppASD's linear spin-wave theory without anisotropy: their band is 117 meV wide, and the stiffness D of ħω = Dq² is 920 meV Å², the geometric mean of three principal values that run from 800 to 1200. That is an exchange stiffness A of 6.0 pJ/m. The higher magnons would be broadened by the electrons' spin flips.", "The remaining notes are on the crystal's structure and ground state.", "Another structure of this formula, one from the Materials Project in space group Imm2, lies 31 meV per atom below the crystal.", "The magnetic order is undecided, since the lowest states are too close to rank with confidence.", "The gap depends on the order: in r²SCAN and on the same k-points, another state, with opposed spins and no net moment, has a gap of 0.50 eV."]}, "run_times": {"this_property": ["r²SCAN single point (7 atoms, 135 k-points, spin-polarised, light settings): 13 s on 4 vCPUs (AMD EPYC).", "r²SCAN single point with exchange couplings (7 atoms, 240 k-points, spin-polarised): 5.8 min on 16 vCPUs (AMD EPYC).", "UppASD, classical Heisenberg Monte Carlo temperature scan with the model's ground state and spin waves (3 spins and 426 couplings per cell, supercells of some thousands of spins): 25 s on 16 vCPUs (AMD EPYC).", "Together these used 1.7 vCPU-hours."]}}